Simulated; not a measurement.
{"fragment": "AlH(CH3)", "formula": "AlCH4", "face": "NiAl(100)", "about": "Part of a network of reactions for the thermal atomic layer deposition of NiAl on itself. The slab was cut from the crystal at rev-vdW-DF2's lattice (a = 2.881 Å), and is 8.6 Å thick, with its lowest 57% of atoms held and Al outermost. In rev-vdW-DF2 its surface energy is 26% above that of the lowest face that was tried, (110), at chemical potentials midway between those of the film's equilibria with its two neighbouring solids. In rev-vdW-DF2's tests of this slab with Cl, CO and an adatom, a finer k-mesh than the energies' moved an energy of adsorption by up to 0.02 eV (1.4%), a wider cell (where the site was the same) by 0.007 eV (0.4%), and more held layers by 0.03 eV (1.9%), where the percentages are of those energies' mean size.", "method": "Plane-wave PAW DFT. rev-vdW-DF2 made the structures and vibrations, from starts that learned potentials proposed, and r²SCAN+rVV10, optB88-vdW and RPBE are single points on those structures. optB88-vdW is close kin to rev-vdW-DF2, so their agreement shows little, and RPBE has no dispersion, so it binds large fragments too weakly. A star marks what is adsorbed. Each fragment is alone in its cell on a clean face, where a film that grows is crowded and rough. Energies are electronic, with no zero-point energy unless they say so. The slab is Al48Ni36, with its lowest 48 atoms held, in a cell of 1.00 nm² by 25 Å, with a dipole correction. Its k-mesh is 2×2 shifted for structures and 3×3 shifted for energies, which are extrapolated from a Gaussian smearing of 0.2 eV. Each energy had a search for lower electronic states. rev-vdW-DF2's also tested for a magnet, and the other methods have spin only where it found one. Free molecules and solids were relaxed in rev-vdW-DF2 too, in cells and meshes of their own, and each method has one cutoff for them and the slab. Atoms count as bonded within 1.22 times the sum of their covalent radii plus 0.1 Å, and hollows of different stacking aren't told apart. Wavenumbers are with the slab held still, so by the reduced mass the stretch of a bond to one of its atoms is too low, by up to about half where that atom is much the lighter.", "search": "The learned potential PET-MAD relaxed 40 starts, which were made by docking it at random sites. It then tried 16 changes to the lowest. Another learned potential relaxed 96 more starts. DFT relaxed 2 of the proposed structures.", "known_errors": ["Against 9 binding energies of H, O and small molecules on Ru, Rh and Ir, derived from measurements, the mean absolute error was 0.33 eV (29% of the mean size) in rev-vdW-DF2, 0.49 (43%) in r²SCAN+rVV10, 0.33 (29%) in optB88-vdW and 0.29 (25%) in RPBE. In rev-vdW-DF2, all of them were too strong. RPBE's error is mostly that of NH₃ and two alkanes, which it binds too weakly or not at all. In rev-vdW-DF2, 7 differences between them of over 0.2 eV (0.61 on average) were 25% off, and 100% had the right sign. So rev-vdW-DF2 missed our pass mark (0.2 eV and 25%, with differences under 50% off and 85% right in sign). Trends between faces are barely tested. No measured case had a halogen, a precursor or a large ligand, or was on Mo or a compound.", "In all 26 whole reactions that were checked against tabulated enthalpies (of metal halides, carbonyls and RuO₄), all four methods put the way from the gaseous precursor to the film too far uphill, by a mean 1.6 to 1.9 eV a molecule (47% to 57% of the mean size). Their spread doesn't show this error, and how it's shared among the steps is unknown.", "A random 75 early fragments were searched again, about three times as hard and from another seed. In rev-vdW-DF2 that found a state over 0.1 eV lower (3% of a mean formation energy) in 6 of them, by at most 0.8 eV. The larger ones among them had had about 50 to 65 starts on PET-MAD, where later ones have 112."], "first_starts_that_became_something_else_on_PET-MAD": {"Al(CH3)* + H*": 6, "AlH* + CH3*": 2}, "formation_energy_eV": {"reaction": "Al(solid) + CH4(g) → AlH(CH3)*", "rev-vdW-DF2": -0.8, "r²SCAN+rVV10": -0.85, "optB88-vdW": -0.94, "RPBE": -0.52, "range": "0.42 eV, 54% of their mean size (0.14 eV without RPBE)", "signs": "agree"}, "in_rev-vdW-DF2": {"bonded": "Al to 4 Al; H to 1 Al", "bonds_to_the_slab_Å": {"Al1–Al(s)": [2.71, 2.74, 2.77, 2.85], "H6–Al(s)": [1.69]}, "own_bonds_Å": {"Al1–C2": 1.97, "C2–H3": 1.1, "C2–H4": 1.1, "C2–H5": 1.1, "Al1–H6": 1.8}, "bader_charge_e": -0.46, "bader_charges_e": {"Al1": 1.08, "C2": -0.7, "H3": 0.0, "H4": 0.0, "H5": 0.0, "H6": -0.84}, "work_function_eV": {"clean": 4.22, "with_it": 4.34}, "largest_move_of_a_slab_atom_Å": 0.18, "wavenumbers_cm-1": "68 77 81 122 160 200 440 614 631 640 1005 1161 1397 1399 1512 2935 3016 3016", "structure_Å": "Al1 0.00 0.00 1.95; C2 0.01 -0.05 3.92; H3 0.81 0.59 4.33; H4 -0.95 0.30 4.33; H5 0.19 -1.08 4.28; H6 -0.31 1.75 1.66; Al(s) -0.40 2.04 0.00; Al(s) 1.98 0.40 0.07; Al(s) -1.96 -0.38 0.07; Al(s) 0.39 -1.85 0.02"}, "run_times": ["a search for a fragment's poses with the learned potential PET-MAD (90 atoms): 157 s on 16 vCPUs (Intel Xeon).", "relaxations with a learned potential, and not DFT (90 atoms): 14 s on one shared H100.", "rev-vdW-DF2 relaxation of a slab, 3 runs (84 to 90 atoms): 53 to 179 s each on 16 vCPUs (Intel Xeon).", "rev-vdW-DF2 single point on a slab, with a search for lower electronic states, 3 runs (84 to 90 atoms): 25 to 516 s each on 16 vCPUs (AMD EPYC, Intel Xeon).", "r²SCAN+rVV10 single point on a slab, with a search for lower electronic states, 2 runs (84 to 90 atoms): 134 to 214 s each on 16 vCPUs (AMD EPYC, Intel Xeon).", "optB88-vdW single point on a slab, with a search for lower electronic states, 2 runs (84 to 90 atoms): 37 to 86 s each on 16 vCPUs (AMD EPYC).", "RPBE single point on a slab, with a search for lower electronic states, 2 runs (84 to 90 atoms): 44 to 58 s each on 16 vCPUs (AMD EPYC, Intel Xeon).", "rev-vdW-DF2 force constants of an adsorbate by finite differences in the DFT code (90 atoms): 392 s on 16 vCPUs (AMD EPYC)."]}